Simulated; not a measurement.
{"formula": "Sr4V2O9", "space_group": "P-3c1", "property": "refractive index and optical absorption", "method": {"name": "r²SCAN by independent particles, moved to HSE06's gap, without excitons, local fields, phonons or spin–orbit coupling", "program": "dft", "known_error": "In our tests on 54 crystals with direct gaps over 1.2 eV, it missed the refractive index measured below the gap by 3% on average, while Abbe numbers were about a quarter too high, and absorption near the edge was often only half the measured."}, "notes": ["The onsets share the error of HSE06's gap. In our tests on 25 oxides of early transition metals to which it gave 2 to 4 eV, HSE06 missed the measured gap, mostly an edge of absorption, by 0.4 eV on average, and was usually too wide.", "The remaining notes are on the crystal's structure and ground state.", "In our tests on thirteen oxides of pentavalent V, the gap in r²SCAN was from 13% narrower than the measured one to 30% wider, and more often wider."], "values": {"refractive_index_at_long_wavelengths": 2.09, "electronic_permittivity": 4.36, "refractive_index_at_589_nm": 2.17, "refractive_index_at_589_nm_by_polarisation": {"across c": 2.2, "along c": 2.12}, "birefringence_at_long_wavelengths": 0.068, "birefringence_at_589_nm": 0.08, "abbe_number": 17, "onset_of_direct_absorption_at_1_per_μm_eV": 3.55, "onset_above_band_gap_eV": 0.04, "onset_of_direct_absorption_at_10_per_μm_eV": 3.77, "direct_absorption_at_589_nm_per_μm": 0, "efficiency_of_an_ideal_solar_cell_0.5_μm_thick_by_direct_absorption_percent": 1.0}, "structure": {"cell": {"a": 5.773, "c": 14.731}, "sites": [["Sr", "4d", "1/3", "2/3", 0.035], ["Sr", "4d", "1/3", "2/3", 0.2995], ["V", "4c", 0, 0, 0.1499], ["O", "6f", 0.243, 0, 0.25], ["O", "12g", 0.0472, 0.2957, 0.9062]], "relaxed_in": "r²SCAN", "starting_structure": "a guess, made by putting other elements into a known structure and scaling its cell"}, "ground_state": {"method": "r²SCAN", "program": "dft", "energy_above_hull_meV_per_atom": 233, "magnetic_order": "none"}, "notes_on_the_results": {"notes": ["Every transition is moved up by 1.25 eV, which makes the least direct gap 3.52 eV, as in HSE06. That is also its band gap, to within 0.02 eV.", "The transition across r²SCAN's least direct gap, at M, is forbidden or nearly so: its Kane energy 2|p|²/m is under 0.01 eV. The first transition at that point whose mean Kane energy is 1 eV or more lies 2.44 eV higher.", "Up to 11 eV, the mean ε₂, smoothed, has 8 peaks, of which the lowest in energy and the most prominent are 4.3 at 4.6 eV, 4.6 at 5.2 eV, 5.4 at 6.2 eV and 5.4 at 6.7 eV."]}, "run_times": {"this_property": ["HSE06 single point with band energies (30 atoms, 36 k-points, bands at 3 k-points): 44 s on 16 vCPUs (AMD EPYC).", "r²SCAN single point with independent-particle optics, 2 runs (30 atoms, 50 k-points): 25 s (1 k-point for the optics, 103 empty bands) and 22 min (151 empty bands) on 4 vCPUs (AMD EPYC).", "Together these used 1.7 vCPU-hours."]}}